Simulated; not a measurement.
{"formula": "C12H12BF2N3O", "space_group": "P-1", "property": "refractive index and optical absorption", "method": {"name": "r²SCAN+rVV10 by independent particles, moved to HSE06's gap, without excitons, local fields, phonons or spin–orbit coupling", "program": "dft", "known_error": "In our tests on three crystals of molecules or rare-gas atoms the refractive index was 6 to 9% too high, partly because their relaxed cells are denser than the measured ones."}, "notes": ["Local fields, which are strong in a molecule or a molecular ion, would lower the index most along its bonds, and can halve the birefringence, though they hardly changed a carbonate's.", "The onsets rest on HSE06's gap, which is too narrow in such crystals, and leave out excitons, which lower a real edge and so take back much of that error, or reverse it. In our two tests, that gap lay 0.3 and 0.4 eV above the measured edge of absorption.", "Coordinates of k are in the reciprocal axes of the conventional cell.", "The remaining notes are on the crystal's structure and ground state.", "In a crystal of molecules, the gap in r²SCAN+rVV10 was typically 35 to 45% narrower than by G₀W₀ in our tests."], "values": {"refractive_index_at_long_wavelengths": 1.81, "electronic_permittivity": 3.29, "refractive_index_at_589_nm": 1.91, "refractive_index_at_589_nm_by_polarisation": {"at 11° from c": 1.52, "nearly perpendicular to the ac plane": 1.92, "at 29° from a": 2.22}, "birefringence_at_long_wavelengths": 0.544, "birefringence_at_589_nm": 0.7, "abbe_number": 10, "onset_of_direct_absorption_at_1_per_μm_eV": 3.39, "onset_above_band_gap_eV": 0.02, "onset_of_direct_absorption_at_10_per_μm_eV": 3.39, "direct_absorption_at_589_nm_per_μm": 0, "efficiency_of_an_ideal_solar_cell_0.5_μm_thick_by_direct_absorption_percent": 1.8}, "structure": {"cell": {"a": 7.268, "b": 8.013, "c": 10.159, "alpha": 94.01, "beta": 107.85, "gamma": 94.56}, "sites": [["C", "2i", 0.0002, 0.3418, 0.17], ["C", "2i", 0.0143, 0.4843, 0.8411], ["C", "2i", 0.1761, 0.2854, 0.2292], ["C", "2i", 0.1842, 0.2152, 0.5754], ["C", "2i", 0.2158, 0.2784, 0.9139], ["C", "2i", 0.3154, 0.5214, 0.6093], ["C", "2i", 0.3273, 0.5738, 0.2693], ["C", "2i", 0.3454, 0.4003, 0.2812], ["C", "2i", 0.3481, 0.3524, 0.6259], ["C", "2i", 0.4118, 0.2255, 0.9762], ["C", "2i", 0.4329, 0.8274, 0.6366], ["C", "2i", 0.4665, 0.6481, 0.6551], ["H", "2i", 0.0434, 0.2634, 0.5569], ["H", "2i", 0.1317, 0.7429, 0.8731], ["H", "2i", 0.1978, 0.1224, 0.6504], ["H", "2i", 0.1868, 0.1522, 0.2362], ["H", "2i", 0.1686, 0.552, 0.5612], ["H", "2i", 0.187, 0.1481, 0.4785], ["H", "2i", 0.2778, 0.8407, 0.6049], ["H", "2i", 0.4035, 0.1243, 0.0412], ["H", "2i", 0.4631, 0.1751, 0.8923], ["H", "2i", 0.5066, 0.912, 0.7301], ["H", "2i", 0.4875, 0.8713, 0.5546], ["H", "2i", 0.5147, 0.332, 0.0329], ["B", "2i", 0.1297, 0.8213, 0.1988], ["O", "2i", 0.0763, 0.1558, 0.8697], ["N", "2i", 0.1471, 0.6274, 0.2084], ["N", "2i", 0.1938, 0.4378, 0.9031], ["N", "2i", 0.4766, 0.694, 0.3146], ["F", "2i", 0.1846, 0.9058, 0.3308], ["F", "2i", 0.2357, 0.8873, 0.1188]], "relaxed_in": "r²SCAN+rVV10", "starting_structure": "a measured one from the Crystallography Open Database"}, "ground_state": {"method": "r²SCAN+rVV10", "program": "dft", "energy_above_hull_meV_per_atom": 168, "magnetic_order": "none"}, "notes_on_the_results": {"notes": ["Every transition is moved up by 0.64 eV, which makes the least direct gap 3.39 eV, as in HSE06. The band gap in HSE06 is 3.37 eV, and without phonons nothing is absorbed between the two.", "The transition across r²SCAN+rVV10's least direct gap, at the zone-boundary point k = (0.5, −0.5, 0), is allowed: its Kane energy 2|p|²/m is 1.54 eV, as a mean over polarisations.", "Some polarisation reaches 1 per μm at 3.39 eV, and each has done so by 3.91 eV. But they don't all reach it at once until 4.36 eV.", "Up to 10 eV, the mean ε₂, smoothed by 0.1 eV, has peaks of 3.6 at 3.6 eV, 3.8 at 5.0 eV, 2.9 at 5.4 eV and 2.1 at 7.7 eV.", "The remaining notes are on the crystal's structure and ground state.", "Its volume ends 5% smaller than in the measured structure from which it began. The calculation leaves out thermal and zero-point expansion."]}, "run_times": {"this_property": ["HSE06 single point with band energies (62 atoms, 24 k-points, bands at 4 k-points): 23 s on 32 vCPUs (AMD EPYC).", "r²SCAN+rVV10 single point with independent-particle optics (62 atoms, 32 k-points, 8-point k-mesh for the optics, 239 bands, k·p interpolation between the k-points): 24 s on 16 vCPUs (AMD EPYC).", "r²SCAN+rVV10 single point with independent-particle optics (62 atoms, 32 k-points, 1 k-point for the optics, 85 empty bands): 21 s on 16 vCPUs (AMD EPYC).", "Together these used 24 vCPU-minutes."]}}